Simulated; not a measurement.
{"formula": "Sc2MgPd2", "space_group": "Immm", "property": "optical response and colour of a metal", "method": {"name": "r²SCAN", "program": "dft", "known_error": "In our tests on 21 metals, its reflectance near 633 nm missed the measured one by 4 percentage points in the median, but by 19 to 28 in copper, TiN and AuAl₂, and in an earlier test by 38 in VN."}, "notes": ["The spectrum is that of independent particles, without local fields or spin–orbit coupling. The free electrons' damping isn't calculated, but taken as 0.1 eV. The transitions between bands are smeared by 0.1 eV, and their lifetimes, which would smooth peaks and dips, are left out.", "A reflectance is a flat surface's at normal incidence, and the colour is that of its mirror reflection in daylight. They and ε are means over polarisations. The film is free-standing and has that mean ε, and the sunlight is AM1.5G. The sphere is far smaller than the wavelength, and a value for a range is a mean over photon energy.", "The lowest plasmon is taken as the first energy at which ε₁ rises through zero with an ε₂ under 2, or under 5 if that zero is sharp. The strongest peak of energy loss can lie far higher. Over 8 eV ε₁ often grazes zero, so the plasmon can be many eV wide, and another zero could have counted. Its energy hasn't been tested against measurement."], "caution": "The crystal's structure or ground state is in some doubt; see the notes after the results.", "structure": {"cell": {"a": 4.372, "b": 5.659, "c": 7.692}, "sites": [["Sc", "4i", 0, 0, 0.2978], ["Mg", "2b", 0, 0.5, 0.5], ["Pd", "4g", 0, 0.2678, 0]], "relaxed_in": "r²SCAN", "starting_structure": "a calculated one from the Alexandria database"}, "values": {"unscreened_plasma_energy_of_free_electrons_eV": 4.21, "least_unscreened_plasma_energy_over_polarisations_eV": 2.99, "polarisation_of_plasmon_and_onset": "along a", "lowest_plasmon_eV": 10.29, "interband_onset_eV": null, "reflectance_percent": {"450 nm": 40, "550 nm": 45, "633 nm": 54, "650 nm": 55}, "permittivity_at_633_nm": {"ε1": -4.2, "ε2": 12}, "interband_ε2": {"0.5 eV": 49, "0.75 eV": 45, "1 eV": 38, "1.25 eV": 24, "1.5 eV": 16, "2 eV": 11, "3 eV": 9.5, "5 eV": 8.7}, "plasmonic_quality_−ε1/ε2_at_633_nm": 0.35, "colour_CIELAB": {"L*": 74, "a*": 4, "b*": 6, "C*": 7}, "sunlight_absorbed_by_an_opaque_piece_percent": 41, "daylight_through_a_10_nm_film_percent": 39, "width_of_hyperbolic_range_eV": 0.0, "absorption_of_a_small_sphere_in_water_um2_per_um3": {"400 to 700 nm": 23, "700 to 1350 nm": 6.5}, "mean_interband_ε2_from_800_to_2500_nm": 34}, "ground_state": {"method": "r²SCAN", "program": "dft", "energy_above_hull_meV_per_atom": 41, "magnetic_order": "none"}, "notes_on_the_results": {"notes": ["The free electrons' plasma energy is 4.21 eV (5.7 along a, 3.0 along b and 3.5 along c). The plasmon is given for light polarised along a, where the crystal conducts best. That polarisation's ε₁ first rises through zero at 2.20 eV, but with an ε₂ of 6.7 that is too damped to count as a plasmon. The lowest zero that is sharp, or has little loss, is the plasmon at 10.29 eV.", "For light polarised along a, the ε₂ of the transitions between bands is already over 1 at 0.3 eV, the lowest energy that is looked at, so no onset is given. A clear window, in which it stays under 1 just above the plasmon, is looked for only where the plasmon lies under 5 eV.", "At 633 nm, depending on the polarisation, it reflects 51% along a, 59% along b and 51% along c, a contrast of 9 points by the unrounded values.", "The absorption of a small sphere of it in water has no strong, clear peak between 0.5 and 5 eV, but rises to 61 μm² per μm³ by 5 eV. The sphere's plasmon needs ε₁ near −3.5 and a small ε₂.", "From 2.20 eV to 4.69 eV, ε₁ is negative for one polarisation and positive for another, and that is the widest of several such stretches. But to count as hyperbolic it has to be larger in size than ε₂ in both, and no such range is 0.05 eV wide. Within that stretch it comes nearest at 3.16 eV, where ε is 1.1 + 7.7i along a, −4.0 + 8.9i along b and 6.7 + 13i along c.", "The remaining notes are on the crystal's structure and ground state.", "The crystal lies 41 meV per atom above another structure of this formula, one from OQMD in space group P4/mbm."]}, "run_times": {"this_property": ["r²SCAN single point with independent-particle optics (5 atoms, 600 k-points, 84 bands, k·p interpolation between the k-points): 2.4 min on 4 vCPUs (Intel Xeon)."]}}